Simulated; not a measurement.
{"formula": "AlCr2Se4", "space_group": "Fd-3m", "property": "Bader charges", "method": {"name": "r²SCAN, with Bader's analysis of the density", "program": "our DFT code", "known_error": "In our tests on over 100 crystals, our DFT code's and VASP's mean charges of an element differed by 0.01 e in the median, and by about 0.3 e at most, in perchlorates, where our DFT code's match a calculation with all the electrons."}, "notes": ["A Bader charge is not an oxidation state: in a salt it's usually smaller, and in an alloy it also counts how the atoms share the space.", "Our own script averages the atoms' charges, and gives any maximum of the density on a bond between two like atoms of a non-metal or metalloid to those atoms.", "Electrons between the atoms, as in an electride, count as an atom's unless the density has a maximum there.", "The remaining notes are on the crystal's structure and ground state.", "Without a U, r²SCAN can turn an insulating sulfide or selenide with moments into a metal, as r²SCAN did GaV₄S₈ in our tests, though most such metals had no gap in HSE06 either.", "r²SCAN can give a metal moments that are too large, or that the real one lacks, and can choose the wrong order."], "values": {"mean_charges_e": {"Al": 2.16, "Cr": 1.22, "Se": -1.15}, "mean_basin_volumes_Å3": {"Al": 7.2, "Cr": 11.2, "Se": 30.0}}, "structure": {"origin_choice": 2, "cell": {"a": 10.616}, "sites": [["Al", "8a", 0.125, 0.125, 0.125], ["Cr", "16d", 0.5, 0.5, 0.5], ["Se", "32e", 0.257, 0.257, 0.257]], "relaxed_in": "r²SCAN", "starting_structure": "a calculated one from the Alexandria database"}, "ground_state": {"method": "r²SCAN", "program": "our DFT code", "energy_above_hull_meV_per_atom": 32, "magnetic_order": "ferromagnetic"}, "run_times": {"this_property": ["Our DFT code, r²SCAN single point with Bader charges (14 atoms, 7×7×7 k-mesh, spin-polarised): 22 s on 16 vCPUs (AMD EPYC)."]}}